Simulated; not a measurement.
{"formula": "LuBr3", "space_group": "R-3", "property": "spin–orbit splittings at the band edges", "method": {"name": "r²SCAN with spin–orbit coupling", "program": "dft", "known_error": "In our tests on 11 semiconductors with no atom heavier than tellurium, r²SCAN's split-off energies were typically 5% under the measured ones (in Carrier and Wei, arXiv:cond-mat/0403409), while its gaps are usually too narrow, and its spin splittings have had only one test against measurement (Sakano et al., arXiv:1205.3005)."}, "notes": ["The bands, and so the gap, were made self-consistent with spin–orbit coupling, with no atom moved.", "The crystal has an inversion, which with time reversal keeps every level twofold, so no band's spins are split.", "Coordinates of k are in the reciprocal axes of the conventional cell.", "The remaining notes are on the crystal's structure and ground state.", "The gap of a halide in r²SCAN+rVV10 is typically 25 to 35% too narrow, by our tests."], "caution": "Some of these results are doubtful; see the notes after them.", "structure": {"cell": {"a": 6.89, "c": 18.944}, "sites": [["Lu", "6c", 0, 0, 0.1664], ["Br", "18f", 0.0008, 0.3493, 0.4172]], "relaxed_in": "r²SCAN+rVV10", "starting_structure": "a calculated one from the Alexandria database"}, "values": {"r²SCAN_gap_without_the_coupling_eV": 4.47, "r²SCAN_gap_with_the_coupling_eV": 4.33, "valence_top_at": "Γ", "conduction_bottom_at": "near k = (0.03, 0.47, 0.6)", "valence_spin_splitting_meV": 0, "valence_spin_splitting_coefficient_α_eV_Å": 0, "conduction_spin_splitting_meV": 0, "conduction_spin_splitting_coefficient_α_eV_Å": 0}, "ground_state": {"method": "r²SCAN+rVV10", "program": "dft", "energy_above_hull_meV_per_atom": 0, "magnetic_order": "none"}, "notes_on_the_results": {"notes": ["Without the coupling, the valence edge at Γ has three levels within 151 meV. With it, the second pair of levels there lies 107 meV lower than the first, and the third 424 meV lower. The closest fit to one threefold level has a split-off energy of 353 meV. That doesn't count as a value, since without the coupling another level lies only 185 meV beyond them, and may be among those pairs.", "Without the coupling, the conduction edge isn't a threefold level that lies clear of the other bands, so it gets no split-off energy."]}, "run_times": {"this_property": ["r²SCAN single point, 2 runs (8 atoms): 6 s (50 k-points) and 8 s (196 k-points) on 4 vCPUs (AMD EPYC).", "r²SCAN single point with band energies, 2 runs (8 atoms, 50 k-points): 7 s (bands at 19 k-points) and 9 s (bands at 41 k-points) on 4 vCPUs (AMD EPYC).", "r²SCAN+SOC single point with band energies (8 atoms, 50 k-points, with a search for the band edges over many further k-points): 4 s on 16 vCPUs (AMD EPYC).", "Together these used 3.1 vCPU-minutes."]}}